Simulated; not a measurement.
{"step": "CNH* → CN* + H*", "face": "D0₂₃-ZrAl₃(110)", "about": "Part of a network of reactions for the thermal atomic layer deposition of ZrAl3 on itself. The slab was cut from the crystal at rev-vdW-DF2's lattice (a = 4.007, c = 17.296 Å), and is 8.6 Å thick, with its lowest 57% of atoms held and Al outermost. In rev-vdW-DF2 it had the lowest surface energy of 26 endings of 5 low-index faces that aren't polar, each in its smallest cell, at chemical potentials midway between those of the film's equilibria with its two neighbouring solids. In rev-vdW-DF2's tests of this slab with Cl, CO and an adatom, a finer k-mesh than the energies' moved an energy of adsorption by up to 0.03 eV (1.9%), a wider cell (where the site was the same) by 0.01 eV (0.7%), and more held layers by 0.05 eV (3.6%), where the percentages are of those energies' mean size. The film is taken to be this form of the crystal, though it may grow in another, or be amorphous.", "method": "Plane-wave PAW DFT in our DFT code. rev-vdW-DF2 made the structures and vibrations, from starts that learned potentials proposed, and r²SCAN+rVV10, optB88-vdW and RPBE are single points on those structures. optB88-vdW is close kin to rev-vdW-DF2, so their agreement shows little, and RPBE has no dispersion, so it binds large fragments too weakly. A star marks what is adsorbed. Each fragment is alone in its cell on a clean face, where a film that grows is crowded and rough. Energies are electronic, with no zero-point energy unless they say so. The slab is Al66Zr18, with its lowest 48 atoms held, in a cell of 1.47 nm² by 22.5 Å, with a dipole correction. Its k-mesh is 2×2 shifted for structures and 3×3 shifted for energies, which are extrapolated from a Gaussian smearing of 0.2 eV. Each energy had a search for lower electronic states. rev-vdW-DF2's also tested for a magnet, and the other methods have spin only where it found one. Wavenumbers are with the slab held still, so by the reduced mass the stretch of a bond to one of its atoms is too low, by up to about half where that atom is much the lighter. Reactants and products are each at their lowest found, and apart, from runs that aren't among those timed here. Atoms count as bonded within 1.22 times the sum of their covalent radii plus 0.1 Å, and hollows of different stacking aren't told apart.", "search": "The learned potential PET-MAD began 18 scans and 40 guesses with the bonds half made, and refined the lowest, which it also tried at 24 other places. Another learned potential climbed from 32 copies of the lowest tops. DFT tried 3 of the lowest paths, and a lower one may exist. Moves between sites and conformers are taken to be faster than the step. One calculator jumped between all these structures, which is the likely cause of any warning on its trajectory's energy.", "known_errors": ["Against 15 barriers of small molecules on Ru, Rh, Ir and NiAl, derived from measurements (three are those of functionals that match molecular beams, one of them RPBE), the mean absolute error was 0.41 eV (46% of the mean size) in rev-vdW-DF2, 0.50 (55%) in r²SCAN+rVV10, 0.35 (39%) in optB88-vdW and 0.16 (18%) in RPBE. On average rev-vdW-DF2 put the 7 from the gas 0.56 eV (77%) too low, the 5 splittings on the surface 0.29 eV (31%) too low and the 3 recombinations 0.28 eV (22%) too high. In rev-vdW-DF2, 29 differences between them of over 0.2 eV (0.87 on average) were 58% off, and 86% had the right sign. So rev-vdW-DF2 missed our pass mark (0.2 eV and 25%, with differences under 50% off and 85% right in sign). RPBE met it. Trends between faces are barely tested. No measured case had a halogen, a precursor or a large ligand, or was on Mo or a silicide.", "A random 162 steps were searched again on PET-MAD alone, about three times as hard and from another seed. In rev-vdW-DF2 its top was over 0.1 eV lower (about 14% of a typical barrier) in 24, and that much higher in 11. Only 10 of the lower ones were converged saddles that lead to the products, and those were at most 0.5 eV lower.", "As a test of the program alone, VASP made r²SCAN+rVV10 single points on the same structures for 1099 steps of smaller fragments without spin. Its barriers differed from our DFT code's by a mean 0.004 eV (0.6% of their mean size), and by at most 0.03."], "outcome": "The top is a saddle that was converged on DFT's forces, with a negative curvature along its mode. DFT relaxations from its two sides gave the structures before and after it. Those could stop at 0.05 eV/Å, so either may be a shelf and no true minimum.", "top_above_the_reactants_eV": {"rev-vdW-DF2": 0.94, "r²SCAN+rVV10": 1.06, "optB88-vdW": 0.92, "RPBE": 0.87, "range": "0.19 eV, 20% of their mean size (0.14 eV without RPBE)"}, "reaction_energy_eV": {"rev-vdW-DF2": -0.28, "r²SCAN+rVV10": -0.4, "optB88-vdW": -0.37, "RPBE": -0.63, "range": "0.35 eV, 83% of their mean size (0.12 eV without RPBE)", "signs": "agree"}, "rates": {"about": "By transition-state theory, at kT/h over the highest in free energy of the top and the two sides, with no tunnelling, diffusion or count of equivalent paths. Where two fragments meet, a constant is per site, and is to be multiplied by both coverages. The adsorbate's atoms vibrate harmonically on a rigid slab, with imaginary modes and those under 50 cm⁻¹ raised to that, which understates the entropy of what is loosely bound.", "°C": [200, 300, 400], "forward": {"rev-vdW-DF2_zero_point_change_to_the_top_eV": -0.21, "rev-vdW-DF2_prefactor_over_the_top_at_300_°C_per_s": "1.8e+13", "log10_rate_constant_per_s": {"rev-vdW-DF2": [5.3, 6.8, 7.9], "r²SCAN+rVV10": [4.1, 5.8, 7.0], "optB88-vdW": [5.6, 7.0, 8.0], "RPBE": [6.2, 7.5, 8.4], "range": [2.1, 1.7, 1.4], "range_without_RPBE": [1.5, 1.2, 1.0]}}, "backward": {"rev-vdW-DF2_zero_point_change_to_the_top_eV": -0.05, "rev-vdW-DF2_prefactor_over_the_top_at_300_°C_per_s": "2.7e+12", "log10_rate_constant_per_s": {"rev-vdW-DF2": [-0.1, 2.1, 3.7], "r²SCAN+rVV10": [-2.6, 0.0, 1.9], "optB88-vdW": [-0.8, 1.5, 3.1], "RPBE": [-3.1, -0.3, 1.6], "range": [3.0, 2.4, 2.1], "range_without_RPBE": [2.5, 2.1, 1.8]}}}, "in_rev-vdW-DF2": {"apart": {"CNH*": "C to 2 Al and 1 Zr; N to 1 Al and 1 Zr", "CN*": "C to 2 Al; N to 1 Al", "H*": "H to 2 Al"}, "along_the_path": {"before": {"eV_against_the_top_on_the_structures_mesh": -0.95, "parting_N2–H3_Å": 1.04, "bonded": "C to 2 Al and 1 Zr; N to 1 Al and 1 Zr"}, "top": {"eV_against_the_top_on_the_structures_mesh": 0.0, "parting_N2–H3_Å": 1.65, "bonded": "C to 2 Al and 1 Zr; N to 1 Al and 1 Zr; H to 1 Al"}, "after": {"eV_against_the_top_on_the_structures_mesh": -1.06, "parting_N2–H3_Å": 3.26, "bonded": "C to 2 Al and 1 Zr; N to 2 Al and 1 Zr; H to 2 Al"}}, "at_the_top": {"bonds_to_the_slab_Å": {"C1–Al(s)": [2.06, 2.06], "C1–Zr(s)": [2.4], "N2–Al(s)": [2.06], "N2–Zr(s)": [2.4], "H3–Al(s)": [1.71]}, "own_bonds_Å": {"C1–N2": 1.3}, "bader_charge_e": -2.49, "bader_charges_e": {"C1": -0.73, "N2": -1.35, "H3": -0.41}, "work_function_eV": {"clean": 4.21, "with_it": 4.38}, "d_band_centre_of_the_bonded_atoms_when_clean_eV": 1.24, "largest_move_of_a_slab_atom_Å": 0.28, "wavenumbers_cm-1": "965i 255 281 343 401 433 630 1244 1376", "structure_Å": "C1 0.00 0.00 0.62; N2 -0.73 1.05 0.83; H3 -2.27 0.78 1.37; Zr(s) -0.80 0.67 -1.54; Al(s) 1.87 0.21 -0.22; Al(s) -0.30 -1.88 -0.16; Al(s) -1.16 2.94 0.14; Al(s) -3.37 1.07 0.09"}}, "run_times": ["a search for a fragment's poses with the learned potential PET-MAD (87 atoms): 210 s on 16 vCPUs (AMD EPYC).", "a search for a step's saddles with the learned potential PET-MAD (87 atoms): 591 s on 16 vCPUs (Intel Xeon).", "rev-vdW-DF2 search for a saddle and its ends in our DFT code, with the learned potential PET-MAD choosing the steps (87 atoms): 529 s on 16 vCPUs (AMD EPYC).", "rev-vdW-DF2 relaxation of a slab in our DFT code (84 atoms): 34 s on 16 vCPUs (Intel Xeon).", "rev-vdW-DF2 single point on a slab in our DFT code, with a search for lower electronic states, 3 runs (84 to 87 atoms): 20 to 526 s each on 16 vCPUs (AMD EPYC, Intel Xeon).", "r²SCAN+rVV10 single point on a slab in our DFT code, with a search for lower electronic states, 2 runs (84 to 87 atoms): 74 to 129 s each on 16 vCPUs (AMD EPYC, Intel Xeon).", "optB88-vdW single point on a slab in our DFT code, with a search for lower electronic states, 2 runs (84 to 87 atoms): 35 to 95 s each on 16 vCPUs (AMD EPYC, Intel Xeon).", "RPBE single point on a slab in our DFT code, with a search for lower electronic states, 2 runs (84 to 87 atoms): 25 to 26 s each on 16 vCPUs (AMD EPYC).", "searches for saddles and their ends with a learned potential, and not DFT (87 atoms): 22 s on one shared H100.", "rev-vdW-DF2 force constants of an adsorbate by finite differences in our DFT code (87 atoms): 640 s on 16 vCPUs (Intel Xeon)."]}